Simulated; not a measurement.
{"formula": "CaNi2O4", "space_group": "Cmcm", "property": "Bader charges", "method": {"name": "r²SCAN+U (U = 2.4 eV on Ni), with Bader's analysis of the density", "program": "our DFT code", "known_error": "In our tests on over 100 crystals, our DFT code's and VASP's mean charges of an element differed by 0.01 e in the median, and by about 0.3 e at most, in perchlorates, where our DFT code's match a calculation with all the electrons."}, "notes": ["Sites are numbered by element in the order of the structure's list, and are given only where an element's atoms differ by 0.05 e or more.", "A Bader charge is not an oxidation state: in a salt it's usually smaller, and in an alloy it also counts how the atoms share the space.", "Our own script averages the atoms' charges, and gives any maximum of the density on a bond between two like atoms of a non-metal or metalloid to those atoms.", "Electrons between the atoms, as in an electride, count as an atom's unless the density has a maximum there.", "The remaining notes are on the crystal's structure and ground state.", "r²SCAN+U can choose the wrong magnetic order, or give one to a crystal that really has none."], "caution": "The crystal's structure or ground state is in some doubt; see the notes after the results.", "values": {"mean_charges_e": {"Ca": 1.57, "Ni": 1.43, "O": -1.11}, "charges_of_unlike_sites_e": {"O1": -1.14, "O2": -1.12, "O3": -1.08}, "mean_basin_volumes_Å3": {"Ca": 10.3, "Ni": 7.8, "O": 10.9}}, "structure": {"cell": {"a": 3.029, "b": 9.644, "c": 9.538}, "sites": [["Ca", "4c", 0, 0.106, 0.25], ["Ni", "8f", 0, 0.3612, 0.0685], ["O", "4a", 0, 0, 0], ["O", "4c", 0, 0.4359, 0.25], ["O", "8f", 0, 0.2692, 0.6056]], "relaxed_in": "r²SCAN+U (U = 2.4 eV on Ni)", "starting_structure": "a calculated one from the Materials Project"}, "ground_state": {"method": "r²SCAN+U", "program": "our DFT code", "energy_above_hull_meV_per_atom": 51, "magnetic_order": "ferromagnetic"}, "notes_on_the_results": {"notes": ["The remaining notes are on the crystal's structure and ground state.", "Another structure of this formula, one from the Materials Project in space group Pnma, lies 41 meV per atom below the crystal.", "The crystal comes out as a metal with its U, which suits insulators: a U favours moments, and an order of charges or orbitals that would open a gap can be missed."]}, "run_times": {"this_property": ["Our DFT code, r²SCAN+U single point with Bader charges (14 atoms, 640 k-points, spin-polarised): 41 s on 16 vCPUs (AMD EPYC)."]}}